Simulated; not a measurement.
{"formula": "TlBiTe2", "space_group": "R-3m", "property": "relaxed structure and ground state", "method": {"name": "r²SCAN0", "program": "dft", "in_general": "The crystal is relaxed with density functional theory in a plane-wave PAW code, using r²SCAN0, a hybrid of r²SCAN with a quarter of exact exchange, with spin. DFT starts from a learned potential's guess (PET-MAD or PET-OMat) where that lies near the starting structure, and from the starting structure too where the guess goes far. A few collinear magnetic orders are tried wherever a moment survives, and the relaxation keeps the starting symmetry unless such an order lowers it. All this is at 0 K, for perfectly ordered crystals, without zero-point energy, spin–orbit coupling, a Hubbard U or long-range dispersion forces. Here r²SCAN relaxes each crystal first and searches its magnetic orders. r²SCAN0 then relaxes it again on a coarser k-mesh, and its energy is corrected to the usual mesh by the change that r²SCAN shows between the two. In HSE06, where we tested it, that leaves an error of about 2 meV per atom in an insulator, and up to 20 in a metal. Where both functionals give a crystal no moments and a gap of over 0.15 eV, and r²SCAN shows that the coarser mesh displaces its structure, that is corrected in the same way.", "caveats": ["Spin–orbit coupling, which is left out, may narrow or close this gap. In our tests on 266 insulators with bismuth, pooled over methods from PBE and r²SCAN to hybrids and G₀W₀, it took 0.45 eV off the gap in the median, and up to 1.7."]}, "structure": {"cell": {"a": 4.527, "c": 23.926}, "sites": [["Tl", "3a", 0, 0, 0], ["Bi", "3b", 0, 0, 0.5], ["Te", "6c", 0, 0, 0.2397]], "relaxed_in": "r²SCAN0", "starting_structure": "a calculated one from the Materials Project", "before_relaxation": {"space_group": "R-3m", "cell": {"a": 4.553, "c": 23.891}, "sites": [["Tl", "3a", 0, 0, 0], ["Bi", "3b", 0, 0, 0.5], ["Te", "6c", 0, 0, 0.2407]]}}, "values": {"volume_Å3_per_atom": 35.38, "density_g_per_cm3": 7.84, "formation_energy_eV_per_atom": -0.367, "band_gap_eV": 1.48, "least_direct_gap_eV": 1.48, "magnetic_order": "none"}, "measured": ["Measured at an unlisted temperature: a = 4.527 Å and c = 23.118 Å (Hockings and White, Acta Crystallographica 14, 328, 1961; COD 2310403). The relaxed volume is 3.5% larger. Only the cell is compared, since that entry's coordinates are uncertain."], "notes_on_the_results": {"notes": ["Relaxed TlBiTe₂: space group R-3m, 4 atoms in the primitive cell, 35.38 Å³ per atom, 7.84 g/cm³", "Neighbours: Tl has 6 Te at 3.44 Å [TlTe₆ octahedron, angles 82 to 98°]. Bi has 6 Te at 3.14 Å [BiTe₆ octahedron]. Te has 3 Bi at 3.14 Å and 3 Tl at 3.44 Å.", "Formation energy: −0.367 eV per atom, from hcp Tl (space group P6_3/mmc), rhombohedral Bi (space group R-3m) and trigonal Te (space group P3_121).", "Magnetism: no moments.", "r²SCAN had relaxed the crystal to 35.68 Å³ per atom.", "Band gap (r²SCAN0): 1.48 eV, direct, at Γ. Spin–orbit coupling, which is left out, may narrow or close this gap. In our tests on 266 insulators with bismuth, pooled over methods from PBE and r²SCAN to hybrids and G₀W₀, it took 0.45 eV off the gap in the median, and up to 1.7. On this structure r²SCAN's gap is 0.69 eV, and direct."]}, "run_times": {"this_calculation": ["r²SCAN single point, 3 runs (4 atoms): from 7 s (64 k-points) to 10 s (256 k-points) on 4 vCPUs (AMD EPYC), summing to 26 s.", "r²SCAN relaxation, 2 runs (4 atoms): 13 s (256 k-points, 3 steps) and 19 s (196 k-points, 6 steps) on 4 vCPUs (AMD EPYC).", "r²SCAN0 relaxation (4 atoms, 64 k-points, 5 steps): 15 s on 16 vCPUs (AMD EPYC).", "r²SCAN single point with band energies, 4 runs (4 atoms, 196 k-points): from 5 s (bands at 15 k-points) to 14 s (bands at 98 k-points) on 4 vCPUs (AMD EPYC), summing to 31 s.", "r²SCAN0 single point (4 atoms, 108 k-points): 8 s on 16 vCPUs (AMD EPYC).", "r²SCAN0 single point with band energies (4 atoms, 108 k-points, bands at 2 k-points): 41 s on 16 vCPUs (AMD EPYC).", "Together these used 23 vCPU-minutes."]}}